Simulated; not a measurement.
{"formula": "C12H10CoN4O6V2", "space_group": "P-1", "property": "orbital make-up of the electronic states", "method": {"name": "r²SCAN+rVV10, with Löwdin's projections of the states", "program": "our DFT code", "known_error": "In our tests on 61 crystals, our DFT code and VASP agreed within 0.05 eV on a centre and 1 point on a share nine times in ten, but another choice of orbitals often changes a share by 10 to 60% of itself, and typically moves a centre by 0.1 eV, or by 0.3 for an early metal's d and 0.7 for a metal's p."}, "notes": ["Our DFT code projects the states on free atoms' orbitals, made orthogonal by Löwdin's method, and our own script averages over energy, so counts and shares are approximate.", "The remaining notes are on the crystal's structure and ground state.", "Without a U, the gap in r²SCAN+rVV10 of a compound with moments on an open d shell can be several times too narrow.", "r²SCAN+rVV10 can choose the wrong magnetic order, or give one to a crystal that really has none."], "caution": "The crystal's structure or ground state is in some doubt; see the notes after the results.", "values": {"filled_shells": null, "shares_of_the_band_edges_percent": null}, "structure": {"cell": {"a": 7.789, "b": 8.604, "c": 11.494, "alpha": 105.84, "beta": 95.76, "gamma": 101.51}, "sites": [["Co", "2i", 0.117, 0.3316, 0.4095], ["V", "2i", 0.2625, 0.7612, 0.472], ["V", "2i", 0.3471, 0.0278, 0.3123], ["C", "2i", 0.0472, 0.5475, 0.7964], ["C", "2i", 0.1517, 0.3419, 0.9486], ["C", "2i", 0.1854, 0.7951, 0.804], ["C", "2i", 0.2115, 0.2575, 0.0256], ["C", "2i", 0.2235, 0.5123, 0.9764], ["C", "2i", 0.2338, 0.2102, 0.6186], ["C", "2i", 0.2662, 0.7616, 0.9016], ["C", "2i", 0.3424, 0.3386, 0.1275], ["C", "2i", 0.3474, 0.597, 0.0818], ["C", "2i", 0.3525, 0.2441, 0.7224], ["C", "2i", 0.3947, 0.4586, 0.6496], ["C", "2i", 0.409, 0.5092, 0.1556], ["O", "2i", 0.0943, 0.7959, 0.5446], ["O", "2i", 0.2017, 0.147, 0.3152], ["O", "2i", 0.246, 0.5578, 0.4248], ["O", "2i", 0.2545, 0.8361, 0.3418], ["O", "2i", 0.4112, 0.9907, 0.1797], ["O", "2i", 0.4658, 0.8583, 0.5717], ["N", "2i", 0.0494, 0.6613, 0.7392], ["N", "2i", 0.1778, 0.6025, 0.8962], ["N", "2i", 0.2615, 0.3448, 0.5738], ["N", "2i", 0.4545, 0.4032, 0.7426], ["H", "2i", 0.0459, 0.5719, 0.2295], ["H", "2i", 0.0542, 0.2746, 0.8672], ["H", "2i", 0.1584, 0.1247, 0.0047], ["H", "2i", 0.1304, 0.0997, 0.5741], ["H", "2i", 0.2166, 0.9044, 0.7746], ["H", "2i", 0.3753, 0.8359, 0.9725], ["H", "2i", 0.3725, 0.1716, 0.783], ["H", "2i", 0.3908, 0.267, 0.1817], ["H", "2i", 0.3941, 0.7304, 0.1062], ["H", "2i", 0.4521, 0.5776, 0.6389]], "relaxed_in": "r²SCAN+rVV10", "starting_structure": "a measured one from the Crystallography Open Database"}, "ground_state": {"method": "r²SCAN+rVV10", "program": "our DFT code", "energy_above_hull_meV_per_atom": 183, "magnetic_order": "antiferromagnetic"}, "notes_on_the_results": {"notes": ["A run for this analysis departs from the ground state's: the gap between the same k-points is 1.06 eV in place of 1.43. So one of the two isn't converged, or they are in different states. For that reason its figures, which follow, don't count as the crystal's values. Filled states per atom, of the shells that this analysis covers, with their centre, and in brackets their mean energies around the 10% and the 90% mark: Co 3d, 7.2 electrons at −2.11 eV (−5.42 to −0.06); V 3d, 3.0 electrons at −4.95 eV (−6.17 to −2.92); C 2p, 2.6 electrons at −5.61 eV (−9.92 to −1.43); O 2p, 4.8 electrons at −4.07 eV (−5.96 to −2.28); N 2p, 3.2 electrons at −5.77 eV (−10.36 to −2.25); H 1s, 0.7 electrons at −7.18 eV (−10.40 to −4.62). Energies are from the valence-band top, and states are counted down to −12 eV. A shell may have gaps between its marks, and a little weight in a distant band can pull either one far out.", "A run for this analysis departs from the ground state's: the gap between the same k-points is 1.06 eV in place of 1.43. So one of the two isn't converged, or they are in different states. For that reason its figures, which follow, don't count as the crystal's values. States within 0.3 eV of the valence-band top: 73% Co 3d, 8% O 2p, 6% N 2p, 5% V 3d, 3% C 2p and 4% in other orbitals. The highest filled state itself is 83% Co 3d, 8% O 2p, 3% V 3d, 3% C 2p and 2% N 2p. States within 0.3 eV of the conduction-band bottom: 45% V 3d, 39% Co 3d, 11% O 2p and 4% in other orbitals. The lowest empty state itself is 48% Co 3d, 40% V 3d and 10% O 2p. The analysis covers only Co 3d, V 3d, C 2p, O 2p, N 2p and H 1s, so any other shell, such as the s of Co and V, counts among the other orbitals, however large its part.", "The remaining notes are on the crystal's structure and ground state.", "Its volume ends 5% smaller than in the measured structure from which it began."]}, "run_times": {"this_property": ["Our DFT code, r²SCAN+rVV10 single point with density of states, 2 runs (70 atoms, 280-point k-mesh for the density of states, spin-polarised): 21 min (36 k-points) and 24 min (60 k-points) on 16 vCPUs (AMD EPYC)."]}}